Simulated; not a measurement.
{"material": "amorphous La₅₄Al₄₆ oxide", "nominal_atomic_percent": {"Al": 18.4, "La": 21.6, "O": 60.0}, "how_its_cells_were_made": "The learned potential PET-MAD-S 1.6 cooled 6 melts of about 100 atoms (starting temperature 3500 to 3700 K) at 77 to 82 K/ps, with its pressure corrected to DFT's, to 45% of their starting temperature, and then to 300 K in a few ps. VASP, in r²SCAN+rVV10 without spin, then relaxed each glass's atoms and volume at 0 K. Springs kept the hot anions from pairing. So fast a quench leaves more disorder than a real glass has, and the composition may really crystallise or unmix.", "cell": "Number 2 of 6. One cell's values scatter about the glass's.", "atoms_in_the_cell": {"Al": 19, "La": 21, "O": 60}, "structure": {"method": "A learned potential's quench, last relaxed in r²SCAN+rVV10 by our DFT code.", "cubic_cell_side_angstrom": 11.265, "positions_angstrom": {"Al": [[1.3, 0.98, 2.27], [4.51, 7.11, 6.57], [1.42, 6.49, 0.78], [1.81, 4.48, 9.8], [10.03, 3.5, 9.24], [6.82, 2.19, 8.17], [8.09, 0.14, 6.12], [10.93, 6.39, 8.36], [7.86, 8.35, 10.53], [7.67, 3.82, 0.06], [0.47, 8.96, 9.68], [11.1, 2.75, 4.33], [10.8, 1.07, 7.1], [4.15, 1.34, 3.22], [2.51, 3.61, 3.67], [4.07, 3.37, 9.14], [9.4, 6.55, 1.36], [0.64, 9.66, 4.24], [2.46, 9.14, 6.92]], "La": [[3.36, 7.5, 9.81], [9.09, 0.37, 10.69], [2.26, 9.55, 1.4], [5.34, 0.77, 0.14], [6.84, 6.0, 8.67], [3.49, 7.12, 3.65], [8.99, 4.27, 6.28], [4.65, 4.58, 0.83], [5.66, 8.46, 1.24], [5.62, 10.12, 4.56], [10.86, 3.63, 1.16], [1.55, 1.19, 10.16], [5.94, 9.89, 8.51], [1.95, 4.98, 6.59], [9.06, 9.76, 2.74], [5.38, 3.32, 5.77], [2.56, 0.88, 6.06], [9.27, 8.54, 6.86], [11.13, 6.55, 4.17], [7.06, 6.46, 4.11], [7.6, 1.99, 3.1]], "O": [[9.03, 8.03, 0.53], [9.71, 2.94, 3.31], [8.73, 5.01, 0.86], [2.79, 7.47, 6.34], [3.1, 7.04, 1.11], [2.57, 0.7, 3.6], [1.27, 5.88, 8.87], [7.12, 9.98, 6.55], [10.52, 8.0, 8.88], [7.29, 3.86, 7.81], [3.94, 3.08, 2.77], [8.02, 11.26, 4.36], [6.65, 2.84, 1.11], [1.05, 0.74, 7.91], [9.11, 6.85, 3.07], [5.05, 7.65, 8.14], [10.33, 8.94, 4.64], [7.84, 8.36, 8.78], [4.21, 9.58, 10.81], [3.91, 2.42, 10.62], [2.6, 0.51, 1.01], [7.19, 9.95, 10.93], [1.49, 9.97, 5.72], [11.15, 6.19, 1.58], [1.79, 4.84, 0.29], [8.99, 2.88, 10.55], [11.23, 4.24, 5.25], [4.08, 9.21, 2.83], [11.26, 10.51, 10.32], [1.38, 8.25, 3.39], [5.4, 6.2, 2.44], [4.48, 5.37, 6.5], [6.48, 7.22, 10.74], [0.07, 1.45, 5.45], [9.99, 2.47, 7.84], [6.95, 0.96, 9.4], [1.16, 7.95, 11.01], [0.41, 10.73, 2.82], [1.09, 2.72, 3.03], [9.71, 5.16, 8.72], [0.2, 1.49, 0.85], [11.01, 6.54, 6.6], [0.33, 3.4, 10.03], [5.45, 0.51, 2.37], [5.31, 7.75, 5.17], [7.22, 4.09, 4.6], [3.95, 10.15, 6.9], [2.85, 3.2, 5.35], [8.58, 0.45, 1.54], [6.37, 4.45, 10.36], [9.58, 11.07, 7.0], [7.29, 1.62, 6.56], [7.0, 8.83, 3.12], [5.04, 2.47, 8.0], [1.89, 8.97, 8.59], [3.77, 5.05, 9.77], [2.42, 3.38, 8.46], [2.07, 5.29, 3.75], [8.06, 6.47, 6.33], [4.89, 1.21, 4.84]]}}, "density": {"method": "The volume that VASP's r²SCAN+rVV10 gave after the learned potential's quench.", "known_error": "It was 4% from the measured density (root mean square) in 45 oxide glasses and dense films.", "g_per_cm3": 5.1}, "thermal_conductivity": {"method": "Calculated by the harmonic theory of Allen and Feldman, in r²SCAN+rVV10 without spin, by our plane-wave PAW DFT code. That relaxed the cell's atoms again at its volume, to 0.003 eV/Å, and found its force constants by perturbation theory, at 500 eV and Γ. They were interpolated to 4×4×4 wavevectors, with the long-ranged forces of the Born charges. A mode's diffusivity sums its couplings to the others by the heat flux, and we gave that sum's delta function a Gaussian's standard deviation of 1.1 meV, which is four spacings of the lower half of the modes. The modes have Bose–Einstein statistics, and the structure is frozen at every temperature. Anharmonicity, the long free paths of sound waves, any electrons' heat and a film's interfaces are left out.", "known_error": "It usually reads low, and it failed its check on films. For about 55 bulk oxide glasses at room temperature, it gave a median 0.8 of the measured value, and 0.65 to 1.1 for eight in ten. About a quarter of those were measured as diffusivities, which we multiplied by our own heat capacities. For 19 oxide and nitride films the median was 0.8 too, but that range was 0.5 to 1.6, and it predicted the changes between one laboratory's films no better than assuming none. In–Zn and In–Ga–Zn oxides read 0.45 to 0.75, and no oxide of Hf or Zr could be checked. Other temperatures are nearly unchecked, and the cold values can be much lower still, as Si₃N₄'s was at 100 K.", "at_300_k_w_per_m_k": 0.781, "along_x_y_and_z_at_300_k_w_per_m_k": [0.811, 0.775, 0.756], "by_temperature_w_per_m_k": {"100 K": 0.398, "150 K": 0.55, "200 K": 0.656, "250 K": 0.729, "300 K": 0.781, "400 K": 0.844, "500 K": 0.879, "600 K": 0.9}}, "dielectric_response": {"method": "Perturbation theory in r²SCAN+rVV10 by our DFT code, on a shifted 2×2×2 mesh, with the ions' part from the harmonic modes at Γ. One soft mode can dominate that part in a cell.", "known_error": "These weren't themselves checked against measurements. In 356 oxide cells both constants were a median 2% above those of a method in VASP, whose static constant erred by about 25% against measured oxides. That one was 1.6 to 1.8 times too high for five of nine films with much La or Zr, and only 0.4 to 0.6 of the four highest measured constants, those of Nb₂O₅, SrTa₂O₆, LaLuO₃ and a bismuth borate.", "electronic_dielectric_constant": 3.64, "static_dielectric_constant": 18.5, "mean_born_charges_e": {"Al": 2.67, "La": 3.99, "O": -2.24}}, "run_times": ["r²SCAN+rVV10 relaxation, perturbation theory with a field and Allen–Feldman sums in our DFT code (100 atoms): 518 s on 16 vCPUs (AMD EPYC)."]}